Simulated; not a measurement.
{"formula": "SrCa3Ge2", "space_group": "Pmc2_1", "property": "point defect", "of": {"defect": "Ca on Sr's site"}, "method": {"name": "HSE06 supercell at one k-point, with the atoms held where r²SCAN left them after a search in PBEsol, and corrected for its size", "program": "VASP 6.6.1, with our DFT code for the band gap and the permittivities, and pydefect 0.10.1 for the correction"}, "notes": ["Charges from +2 to −2 were calculated, in a supercell of 48 atoms whose images lie 12.0 Å apart. There, at one mean-value k-point, away from Γ, VASP relaxed 15 defect structures with PBEsol, and then, with r²SCAN, the best at each charge that the defect held. A relaxation stops, often at its first step in the second functional, once it is predicted to gain under 4 meV more in the first or 8 meV in the second, and that gain is counted. One that runs out of steps may have up to 50 meV left. The size correction (after Kumagai and Oba) uses a static permittivity of 23 to 26 by axis.", "VASP then ran HSE06 on one of the defect's structures and on the perfect cell, with the atoms held. Those are the states that were stable in r²SCAN or might become so, and the hybrid hasn't tested any other charge. The valence-band top is the perfect cell's highest level, moved by r²SCAN's step from its k-point to the true top, and the gap of 0.8 eV is HSE06's by our DFT code.", "An electron that might trap itself beside it wasn't sought. Only the nearest neighbours are listed, so longer bonds may be left out."], "structure": {"cell": {"a": 4.894, "b": 9.051, "c": 7.909}, "sites": [["Sr", "2a", 0, 0.071, 0], ["Ca", "2a", 0, 0.33, 0.3693], ["Ca", "2b", 0.5, 0.1798, 0.6684], ["Ca", "2b", 0.5, 0.4262, 0.0429], ["Ge", "2a", 0, 0.3563, 0.7557], ["Ge", "2b", 0.5, 0.1489, 0.2795]], "relaxed_in": "r²SCAN", "starting_structure": "a calculated one from the Alexandria database"}, "values": {"host_band_gap_eV": 0.82, "stable_charges": [0], "transition_levels": []}, "ground_state": {"method": "r²SCAN", "program": "our DFT code", "energy_above_hull_meV_per_atom": 6, "magnetic_order": "none"}, "notes_on_the_results": {"notes": ["The defect is neutral at every Fermi level, with no level found in the gap. No positive state was found to be stable in the gap. No negative state was found to be stable in the gap.", "Counting from the valence-band top, the study from r²SCAN's energies, in the same gap, has no level in the gap.", "At a charge of 0, it has 5 Ge at 3.11 to 3.64 Å and 6 Ca at 3.59 to 3.79 Å, where Sr had 5 Ge at 3.23 to 3.60 Å and 6 Ca at 3.59 to 3.77 Å.", "The remaining notes are on the crystal's structure and ground state.", "At its size, the gap in r²SCAN is typically 20 to 40% too narrow, by our tests, and can be under half the real one."], "on_the_method": {"known_error": "This sort of defect wasn't checked systematically, but donors' levels deeper than 0.1 eV were 0.3 eV from measured ones on average, and anion vacancies' 0.5 eV."}}, "run_times": {"this_property": ["Our DFT code, r²SCAN single point (12 atoms, 45 k-points): 31 s on 4 vCPUs (Intel Xeon).", "Our DFT code, HSE06 single point with band energies (12 atoms, 54 k-points, bands at 2 k-points): 3.1 min on 16 vCPUs (AMD EPYC).", "Our DFT code, r²SCAN single point with band energies (12 atoms, 72 k-points, bands at 4 k-points): 28 s on 4 vCPUs (Intel Xeon).", "Our DFT code, r²SCAN DFPT Γ-point phonons, permittivity and Born charges with their ground state (12 atoms, 108 k-points, further k-points of its own for the field's response): 2.1 min on 16 vCPUs (AMD EPYC).", "pydefect, finite-size charge corrections, 12 runs: 2 s each on 4 vCPUs, summing to 24 s.", "Its runs, timed or not, include those on the perfect crystal, and the semilocal search for the defect's structures."]}}